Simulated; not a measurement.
{"formula": "RhBi3", "space_group": "Pnma", "property": "surface energy and work function", "of": {"face": "(1 0 1)", "termination": "Bi, with Bi at 1.15 Å, Bi at 1.28 Å and Bi at 1.49 Å beneath it as cut"}, "method": {"name": "r²SCAN+rVV10 on a slab", "program": "dft", "known_error": "In our r²SCAN tests, work functions were 0.2 eV too low on average and up to 0.7 (37 faces of 16 crystals), and five elements' mean surface energies within 21% of measurement; compounds' are untested."}, "notes": ["The surface stress is rough: in our test on one face of a metal, it went from 0.8 to 1.9 N/m with the mesh and the thickness.", "Layers, chains or molecules can stay where the learned potential left them, with forces under the limit, so the outer atoms' moves are unsure.", "The cut parts a slightly buckled plane of atoms, and a face that ends in the whole plane can have very different values.", "The cut breaks 6.4 Bi–Bi (3.29 Å) bonds per nm², for the two new faces together.", "The slab is bare and stoichiometric. A learned potential (PET-OMat) chose its cut and starting positions, from which r²SCAN+rVV10 relaxed it. A reconstruction may have been missed, and no other thickness was tried.", "The values leave out spin–orbit coupling."], "structure": {"cell": {"a": 8.808, "b": 4.345, "c": 11.266}, "sites": [["Rh", "4c", 0.1045, 0.25, 0.0171], ["Bi", "4c", 0.3126, 0.25, 0.38], ["Bi", "4c", 0.398, 0.25, 0.6747], ["Bi", "4c", 0.4083, 0.25, 0.0829]], "relaxed_in": "r²SCAN+rVV10", "starting_structure": "a calculated one from the Materials Project", "slab": {"atoms": 64, "thickness_A": 13.9, "surface_cell": {"a": 8.69, "b": 14.3, "gamma": 90.0}}}, "values": {"surface_energy_J_per_m2": 0.41, "work_function_eV": 3.88, "tensile_surface_stress_averaged_over_directions_N_per_m": 0.3, "outer_atoms_move_out_from_slab_middle_A": {"Bi": -0.01}}, "ground_state": {"method": "r²SCAN+rVV10", "program": "dft", "energy_above_hull_meV_per_atom": 41, "magnetic_order": "none"}, "notes_on_the_results": {"notes": ["Relaxing doubles the face's cell.", "The remaining notes are on the crystal's structure and ground state.", "Another structure of this formula, one built by analogy with a form of RhSb₃, in space group Im-3, lies 41 meV per atom below the crystal."]}, "run_times": {"this_property": ["The learned potential PET-OMat, first guess at the structure, which DFT may not use (16 atoms): 14 s on 4 vCPUs (Intel Xeon).", "The learned potential PET-OMat, screening and relaxations of candidate slabs, 3 runs (at most 112 atoms): from 69 s (1 face) to 5.5 min (14 faces) on 16 vCPUs (AMD EPYC), summing to 8.2 min.", "r²SCAN+rVV10 relaxation in a fixed cell, 4 runs (cell with vacuum): from 40 s (16 atoms, 45 k-points, 5 steps) to 5.4 min (64 atoms, 15 k-points, 7 steps) on 16 vCPUs, summing to 11 min.", "r²SCAN+rVV10 single point, 7 runs: from 26 s (16 atoms, 91 k-points, cell with vacuum) to 4.0 min (64 atoms, 28 k-points, cell with vacuum) on 16 vCPUs, summing to 9.1 min.", "Together these used 7.5 vCPU-hours.", "These runs were for 4 cuts of its faces together."]}}